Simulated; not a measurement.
{"formula": "Mg2V2O7", "space_group": "P2_1/c", "property": "point defect", "of": {"defect": "O vacancy", "site": ["O", "4e", 0.2519, 0.1406, 0.6845]}, "method": {"name": "r²SCAN supercell at one k-point, searched from several starting structures in PBEsol, corrected for its size, and set against HSE06's band edges", "program": "VASP 6.6.1, with our DFT code for the band edges and the permittivity, and pydefect 0.10.1 for the correction", "known_error": "Seven anion vacancies' levels were 0.6 eV from measured ones on average; formation energies were 0.5 eV off for Schottky and Frenkel pairs, nearly all in halides, and a like calculation of neutral oxygen vacancies was 0.8 eV off."}, "notes": ["The remaining notes are on the crystal's structure and ground state.", "In our tests on thirteen oxides of pentavalent V, the gap in r²SCAN was from 13% narrower than the measured one to 30% wider, and more often wider."], "caution": "Some of these results are doubtful; see the notes after them.", "values": {"host_band_gap_eV": 4.78, "stable_charges": [2, 1, 0], "further_charges_may_be_stable": true, "transition_levels": [{"charges": "+2/+1", "above_valence_band_eV": 2.49, "below_conduction_band_eV": 2.3}, {"charges": "+1/0", "above_valence_band_eV": 3.58, "below_conduction_band_eV": 1.2}], "formation_energy_with_fermi_level_at_valence_band_top_eV": {"+2": -3.23, "+1": -0.74, "0": 2.84}, "formation_energy_with_fermi_level_in_mid_gap_eV": 1.55, "growth_for_these_energies": {"favours_the_defect": "most", "chemical_potentials_from_elements_at_0_K_eV": {"O": -2.17}, "in_equilibrium_with": ["solid Mg₃V₂O₈ from the Materials Project", "solid V₆O₁₁ from the Materials Project"]}, "opposite_growth": {"chemical_potentials_from_elements_at_0_K_eV": {"O": -1.1}, "in_equilibrium_with": ["O₂ gas at 1000 K and 1 bar"], "adds_to_formation_energy_eV": 1.07}, "unpaired_electrons": {"+2": 0, "+1": 1, "0": 0}, "capture_of_a_carrier": {"charge_before": 1, "captures": "hole", "zero_phonon_line_eV": 2.49, "relaxation_energy_eV": 0.78, "mean_phonon_energy_meV": 82, "huang_rhys_factor": 9.5, "classical_barrier_to_nonradiative_capture_eV": 0.93, "emission_peak_if_radiative_eV": 1.7, "emission_width_at_300_K_eV": 0.62}}, "structure": {"cell": {"a": 6.602, "b": 8.388, "c": 9.457, "beta": 100.71}, "sites": [["Mg", "4e", 0.1469, 0.1215, 0.4637], ["Mg", "4e", 0.3077, 0.1105, 0.1811], ["V", "4e", 0.1931, 0.02, 0.8143], ["V", "4e", 0.3595, 0.7419, 0.0308], ["O", "4e", 0.0288, 0.0781, 0.2472], ["O", "4e", 0.149, 0.6216, 0.9956], ["O", "4e", 0.1718, 0.1309, 0.9598], ["O", "4e", 0.2519, 0.1406, 0.6845], ["O", "4e", 0.3226, 0.6278, 0.652], ["O", "4e", 0.3917, 0.6297, 0.3767], ["O", "4e", 0.4295, 0.1307, 0.399]], "relaxed_in": "r²SCAN", "starting_structure": "a measured one from the Crystallography Open Database"}, "ground_state": {"method": "r²SCAN", "program": "our DFT code", "energy_above_hull_meV_per_atom": 0, "magnetic_order": "none"}, "notes_on_the_results": {"notes": ["Charges from +2 to 0 were calculated, in a supercell of 88 atoms whose images lie 10.5 Å apart. There, at one mean-value k-point, away from Γ, VASP relaxed nine defect structures with PBEsol, and then, with r²SCAN, the best at each charge that the defect held. A relaxation stops, often at its first step in the second functional, once it is predicted to gain under 4 meV more in the first or 8 meV in the second, and that gain is counted. One that runs out of steps may have up to 50 meV left. The size correction (after Kumagai and Oba) uses a static permittivity of 7.2 to 9.2 by axis. Of three sites it is on the one that is lowest at a charge of +2, by 0.90 and 0.94 eV in PBEsol. Its other charges were started only there, and on another site its levels may differ. Of the seven sites that O has, only three were calculated.", "Aligned by the mean electrostatic potential, HSE06's valence-band top lies 0.71 eV below r²SCAN's, and its conduction-band bottom 0.55 eV above r²SCAN's, whose gap is 3.52 eV with the supercell's settings. Unless it is said below, a deep level stays put while those edges move, so its depth changes by that edge's shift.", "At a charge of +2, one O atom nearby moves 2.7 Å, into the empty site (so that the vacancy is then on that atom's site), and then has 1 V at 1.66 Å. At a charge of +1, with one unpaired electron and 65% of the atoms' spin on one V, one O atom nearby moves 2.8 Å, into the empty site (so that the vacancy is then on that atom's site), and then has 1 V at 1.70 Å and 1 Mg at 2.06 Å. At a charge of 0, one O atom nearby moves 2.9 Å, into the empty site (so that the vacancy is then on that atom's site), and then has 1 V at 1.72 Å and 2 Mg at 2.04 to 2.08 Å.", "At a charge of +1 the defect can capture a hole from the valence-band top, which frees 2.49 eV. The atoms then move, by 1.4 amu^½ Å in mass-weighted distance, and give 0.78 eV to phonons, so the emission peaks at 1.70 eV. Of that relaxation, 0.29 eV is the correction for the cell's size, mostly for the ions' polarisation beyond it. The motion and its forces are only those within the cell. By the forces that set off that motion, the phonons' mean energy is 82 meV, and so the Huang–Rhys factor is 9.5. That makes the band 0.60 eV wide at half its height in the cold, and 0.62 eV at 300 K. The two states' parabolas cross 0.93 eV up, which is the classical barrier to capture without light. Any error in HSE06's gap passes into these energies. Stiff modes rule the phonons' mean energy, so the Huang–Rhys factor is a lower bound. The hole is taken from its band's edge, though by this method it first traps itself in this crystal, by 0.53 eV, which would lower the zero-phonon line by as much. In our tests in GaN, this method's emission peaks were 0.15 to 0.9 eV too low.", "No run was made at a negative charge, since the search stops where PBEsol shows no level of the defect's own for more electrons, so such a state isn't ruled out.", "O₂ is taken as no richer than at 1000 K and 1 bar, and all else is at 0 K. With the Fermi level less than 1.62 eV above the valence-band top its energy is below zero, so it would form until it had pushed the Fermi level back.", "At a charge of +2, +1 and 0 the vacancy has moved from the site that is named to a neighbouring one, which may be of another kind. Only the nearest neighbours are listed, so longer bonds may be left out. In such a compound of V, HSE06's gap may be too wide as well as too narrow, and the levels' depths err with it. The edges' error also passes into the formation energies of charged states, and of those with a shallow or localised carrier."]}, "run_times": {"this_property": ["Our DFT code, r²SCAN single point (44 atoms, 24 k-points): 8 s on 16 vCPUs (AMD EPYC).", "Our DFT code, HSE06 single point with band energies (44 atoms, 12 k-points, bands at 3 k-points): 3.8 min on 16 vCPUs (AMD EPYC).", "Our DFT code, r²SCAN single point with band energies (44 atoms, 36 k-points, bands at 4 k-points): 12 s on 16 vCPUs (AMD EPYC).", "Our DFT code, r²SCAN DFPT Γ-point phonons, permittivity and Born charges with their ground state (44 atoms, 24 k-points, further k-points of its own for the field's response): 3.5 min on 16 vCPUs (AMD EPYC).", "pydefect, finite-size charge corrections, 10 runs: 2 to 3 s each on 4 vCPUs, summing to 26 s.", "Its runs, timed or not, include those on the perfect crystal, and any on an element, but not those behind its hull of competing phases."]}}